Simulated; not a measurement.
{"formula": "Zr2Pt3Si4", "space_group": "Cmce", "property": "relaxed structure and formation energy", "method": {"name": "r²SCAN", "program": "dft", "known_error": "On alloys and other crystals with few anions or none in our tests, it missed measured formation enthalpies by 0.05 eV per atom and volumes by 1.5% on average. Its competing phases and elements may have used any of our builds. Put on one zero, their energies agreed within 0.13 meV per atom in nine of ten, but about one magnetic run in fifty ended in another state."}, "notes": ["A learned potential took the relaxation's first steps, and DFT finished it. No distortion of lower symmetry was looked for, except any that an order of spins or orbitals brings, so the crystal may be unstable against one.", "The values with spin–orbit coupling rest on a further run, with no atom moved. All the others leave it out.", "The hull is built from a list of measured and predicted phases of these elements, in the same method. Most of those were relaxed by a learned potential and then loosely by DFT, which in a few left the potential's cell as it was.", "In our tests the cohesive energies of 22 transition metals missed by 0.4 eV per atom on average, and a compound carries its elements' errors in proportion.", "The states at the Fermi level are averaged over about 0.1 eV.", "A label such as Pt1 counts that element's sites, in the structure's order.", "The formation energy is relative to ω-Zr (lower in r²SCAN than its usual form), fcc Pt and diamond Si.", "Our list of phases has no other structure of this formula, so none was compared."], "values": {"formation_energy_eV_per_atom": -0.898, "energy_above_hull_meV_per_atom": 79, "cohesive_energy_eV_per_atom": 6.13, "band_gap_eV": 0.0, "states_at_fermi_level_per_eV_per_atom": 0.33, "unenhanced_sommerfeld_coefficient_mJ_per_K2_per_mol_of_atoms": 0.77, "density_g_per_cm3": 10.39, "volume_Å3_per_atom": 15.63, "magnetic_order": "none", "formation_energy_with_spin_orbit_eV_per_atom": -0.889, "band_gap_with_spin_orbit_eV": 0.0, "states_at_fermi_level_with_spin_orbit_per_eV_per_atom": 0.33, "dimensions_of_bonding": 3, "is_polar": false, "nearest_neighbours_Å": {"Pt–Si": 2.4, "Zr–Si": 2.88}, "neighbours": {"Zr": "8 Si at 2.88 to 3.32 Å, 7 Pt at 3.04 to 3.39 Å and 3 Zr (1 at 3.12 and 2 at 3.53 Å)", "Pt1": "6 Si (4 at 2.42 and 2 at 2.56 Å) and 6 Zr (4 at 3.15 and 2 at 3.23 Å) [icosahedron]", "Pt2": "5 Si (1 at 2.40, 2 at 2.49 and 2 at 2.53 Å), 2 Pt at 2.73 Å and 4 Zr (2 at 3.04 and 2 at 3.39 Å)", "Si1": "3 Pt (1 at 2.40 and 2 at 2.42 Å), 4 Si (2 at 2.73 and 2 at 2.95 Å) and 4 Zr at 2.88 Å", "Si2": "5 Pt (2 at 2.49, 2 at 2.53 and 1 at 2.56 Å), 2 Si at 2.95 Å and 4 Zr (1 at 2.95, 2 at 3.00 and 1 at 3.32 Å)"}, "lowest_mixture_of_other_formulas": [{"formula": "ZrPtSi", "space_group": "Pnma", "share_of_atoms": 0.667, "formation_energy_eV_per_atom": -1.236, "structure_is_from": "the Materials Project"}, {"formula": "PtSi", "space_group": "Pnma", "share_of_atoms": 0.222, "formation_energy_eV_per_atom": -0.69, "structure_is_from": "the Materials Project"}, {"formula": "Si", "share_of_atoms": 0.111}], "energy_above_that_mixture_meV_per_atom": 79}, "structure": {"cell": {"a": 5.467, "b": 14.323, "c": 7.184}, "sites": [["Zr", "8f", 0, 0.098, 0.4055], ["Pt", "4a", 0, 0, 0], ["Pt", "8e", 0.25, 0.2711, 0.25], ["Si", "8e", 0.25, 0.439, 0.25], ["Si", "8f", 0, 0.1782, 0.028]], "relaxed_in": "r²SCAN", "before_relaxation": {"source": "a guess, made by putting other elements into another crystal's structure, and relaxing or resizing it with learned potentials", "space_group": "Cmce", "cell": {"a": 5.454, "b": 14.413, "c": 7.174}, "sites": [["Zr", "8f", 0, 0.0979, 0.4029], ["Pt", "4a", 0, 0, 0], ["Pt", "8e", 0.25, 0.2695, 0.25], ["Si", "8e", 0.25, 0.4377, 0.25], ["Si", "8f", 0, 0.1766, 0.0261]]}}, "notes_on_the_results": {"notes": ["The relaxed crystal is itself among the listed phases, one built by analogy with a form of Zr₂Ni₃Si₄.", "No lower state came from starting with parallel or opposed spins."]}, "run_times": {"relaxation_and_ground_state": ["The learned potential PET-MAD, first guess at the structure, which DFT may not use (18 atoms): 11 s on 4 vCPUs (AMD EPYC).", "r²SCAN single point, 3 runs (18 atoms): from 11 s (48 k-points, spin-polarised) to 29 s (192 k-points, light settings) on 4 vCPUs, summing to 64 s.", "r²SCAN single point, 9 runs: from 15 s (18 atoms, 120 k-points, spin-polarised, light settings) to 1.9 min (36 atoms, 96 k-points, spin-polarised, light settings) on 16 vCPUs (Intel Xeon), summing to 4.6 min.", "r²SCAN relaxation (18 atoms, 160 k-points, 4 steps): 12 s on 16 vCPUs (Intel Xeon).", "r²SCAN single point with band energies (18 atoms, 160 k-points, bands at 152 k-points): 37 s on 16 vCPUs (Intel Xeon).", "r²SCAN single point with density of states (18 atoms, 72 k-points, 576-point k-mesh for the density of states): 14 s on 16 vCPUs (Intel Xeon).", "r²SCAN+SOC single point with density of states (18 atoms, 72 k-points, 576-point k-mesh for the density of states): 68 s on 16 vCPUs (Intel Xeon).", "Together these used 1.9 vCPU-hours."]}}